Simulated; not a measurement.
{"formula": "K2RuCl4F2", "space_group": "C2/m", "property": "a calculation that gave no result", "of": {"calculation": "magnetocrystalline anisotropy", "settings": {"functional": "r2SCAN", "self-consistent": false}}, "method": {"name": "magnetocrystalline anisotropy, for the crystal as relaxed in r²SCAN", "program": "dft"}, "notes": ["The remaining notes are on the crystal's structure and ground state.", "r²SCAN can choose the wrong magnetic order, or give one to a crystal that really has none."], "caution": "The crystal's structure or ground state is in some doubt; see the notes after the results.", "structure": {"cell": {"a": 10.804, "b": 6.932, "c": 5.502, "beta": 101.52}, "sites": [["K", "4i", 0.3314, 0, 0.6863], ["Ru", "2a", 0, 0, 0], ["Cl", "8j", 0.096, 0.2431, 0.8045], ["F", "4i", 0.1417, 0, 0.2664]], "relaxed_in": "r²SCAN", "starting_structure": "a calculated one from the Alexandria database"}, "ground_state": {"method": "r²SCAN", "program": "dft", "energy_above_hull_meV_per_atom": 15, "magnetic_order": "antiferromagnetic"}, "notes_on_the_results": {"notes": ["The anisotropy is not settled, since second variation couldn't be solved, and self-consistent runs alone aren't made for an order of so low a symmetry. The finest k-mesh has 45 points, with a smearing of 0.05 eV.", "The remaining notes are on the crystal's structure and ground state.", "Without a U, the gap in r²SCAN of a compound with moments on an open d shell can be several times too narrow.", "The ground state leaves out spin–orbit coupling, which is strong on Ru, and can change or remove the moments, and with them the order and any gap."]}, "run_times": {"this_calculation": ["r²SCAN single point with force-theorem magnetic anisotropy, stopped by an error (18 atoms, 45 k-points, spin-polarised): 48 s on 16 vCPUs (Intel Xeon).", "r²SCAN single point (18 atoms, 45 k-points, spin-polarised): 13 s on 16 vCPUs (Intel Xeon).", "pymatgen, Ewald sums of magnetic dipoles: 1 s on 4 vCPUs (AMD EPYC).", "Together these used 16 vCPU-minutes."]}}